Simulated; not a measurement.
{"formula": "YRh2Sb2", "space_group": "P4/nmm", "property": "relaxed structure and formation energy", "method": {"name": "r²SCAN", "program": "dft", "known_error": "On compounds other than oxides and halides in our tests, it missed measured formation enthalpies by 0.06 eV per atom and volumes by 1.6% on average. Its competing phases and elements may have used any of our builds. Put on one zero, their energies agreed within 0.13 meV per atom in nine of ten, but about one magnetic run in fifty ended in another state."}, "notes": ["A learned potential took the relaxation's first steps, and DFT finished it. No distortion of lower symmetry was looked for, except any that an order of spins or orbitals brings, so the crystal may be unstable against one.", "The values with spin–orbit coupling rest on a further run, with no atom moved and the spins started along c. All the others leave it out.", "The hull is built from a list of measured and predicted phases of these elements, in the same method. Most of those were relaxed by a learned potential and then loosely by DFT, which in a few left the potential's cell as it was.", "In our tests the cohesive energies of 22 transition metals missed by 0.4 eV per atom on average, and a compound carries its elements' errors in proportion.", "The states at the Fermi level are averaged over about 0.1 eV.", "A label such as Rh1 counts that element's sites, in the structure's order.", "The formation energy is relative to hcp Y (ferromagnetic in r²SCAN, unlike the real metal; the moments lower that metal by about 40 meV per Y atom), fcc Rh and rhombohedral Sb.", "Our list of phases has no other structure of this formula, so none was compared.", "The magnetic orders were compared without spin–orbit coupling, which is strong on Rh, and can change which is lowest."], "caution": "Some of these results are doubtful; see the notes after them.", "values": {"formation_energy_eV_per_atom": -0.796, "energy_above_hull_meV_per_atom": 94, "cohesive_energy_eV_per_atom": 4.81, "band_gap_eV": 0.0, "states_at_fermi_level_per_eV_per_atom": 0.49, "unenhanced_sommerfeld_coefficient_mJ_per_K2_per_mol_of_atoms": 1.15, "density_g_per_cm3": 8.58, "volume_Å3_per_atom": 20.84, "magnetic_order": "ferromagnetic", "kind_of_order_is_decided_in_this_method": false, "net_moment_μB_per_formula_unit": 0.36, "formation_energy_with_spin_orbit_eV_per_atom": -0.79, "band_gap_with_spin_orbit_eV": 0.0, "states_at_fermi_level_with_spin_orbit_per_eV_per_atom": 0.51, "dimensions_of_bonding": 3, "is_polar": false, "nearest_neighbours_Å": {"Rh–Sb": 2.53, "Y–Sb": 3.31}, "neighbours": {"Y": "8 Sb (4 at 3.31 and 4 at 3.58 Å) and 8 Rh (4 at 3.35 and 4 at 3.44 Å) [1 more Sb at 3.94 Å]", "Rh1": "4 Sb at 2.63 Å, 4 Rh at 3.13 Å and 4 Y at 3.35 Å", "Rh2": "5 Sb (1 at 2.53 and 4 at 2.60 Å) and 4 Y at 3.44 Å", "Sb1": "4 Rh at 2.60 Å, 4 Sb at 3.13 Å and 4 Y at 3.58 Å [distorted cuboctahedron]", "Sb2": "5 Rh (1 at 2.53 and 4 at 2.63 Å) and 4 Y at 3.31 Å [1 more Y at 3.94 Å]"}, "lowest_mixture_of_other_formulas": [{"formula": "Y4Rh7Sb6", "space_group": "Im-3m", "share_of_atoms": 0.85, "formation_energy_eV_per_atom": -0.958, "structure_is_from": "OQMD"}, {"formula": "RhSb2", "space_group": "P2_1/c", "share_of_atoms": 0.15, "formation_energy_eV_per_atom": -0.505, "structure_is_from": "the Materials Project"}], "energy_above_that_mixture_meV_per_atom": 94}, "structure": {"origin_choice": 2, "cell": {"a": 4.423, "c": 10.654}, "sites": [["Y", "2c", 0.25, 0.25, 0.2363], ["Rh", "2a", 0.75, 0.25, 0], ["Rh", "2c", 0.25, 0.25, 0.6284], ["Sb", "2b", 0.75, 0.25, 0.5], ["Sb", "2c", 0.25, 0.25, 0.8662]], "relaxed_in": "r²SCAN", "before_relaxation": {"source": "a calculated one from the Open Quantum Materials Database", "space_group": "P4/nmm", "origin_choice": 2, "cell": {"a": 4.417, "c": 10.819}, "sites": [["Y", "2c", 0.25, 0.25, 0.2373], ["Rh", "2a", 0.75, 0.25, 0], ["Rh", "2c", 0.25, 0.25, 0.6308], ["Sb", "2b", 0.75, 0.25, 0.5], ["Sb", "2c", 0.25, 0.25, 0.8654]]}}, "notes_on_the_results": {"notes": ["The magnetic order is undecided, since the lowest states are too close to rank with confidence. DFT often gives a metal weak moments that the real one lacks, so this one's may not be real."]}, "run_times": {"relaxation_and_ground_state": ["The learned potential PET-MAD, first guess at the structure, which DFT may not use (10 atoms): 12 s on 4 vCPUs (Intel Xeon).", "r²SCAN single point, 4 runs: from 8 s (10 atoms, 144 k-points, light settings) to 25 s (20 atoms, 72 k-points, spin-polarised, light settings) on 4 vCPUs, summing to 60 s.", "r²SCAN single point, 5 runs (spin-polarised): from 11 s (20 atoms, 72 k-points, light settings) to 64 s (20 atoms, 256 k-points) on 16 vCPUs, summing to 2.2 min.", "r²SCAN relaxation, 2 runs (10 atoms, spin-polarised): 17 s (196 k-points, 4 steps) and 26 s (432 k-points, 6 steps) on 16 vCPUs (AMD EPYC).", "r²SCAN single point, 2 runs (spin-polarised, light settings): 73 s (10 atoms, 144 k-points) and 94 s (20 atoms, 72 k-points) on 4 vCPUs.", "r²SCAN single point, 2 runs (20 atoms, 72 k-points, spin-polarised, light settings): 38 to 49 s each on 16 vCPUs.", "r²SCAN single point with band energies (10 atoms, 512 k-points, bands at 121 k-points, spin-polarised): 21 s on 16 vCPUs (AMD EPYC).", "r²SCAN single point with density of states (10 atoms, 147 k-points, 1,176-point k-mesh for the density of states, spin-polarised): 12 s on 16 vCPUs (Intel Xeon).", "r²SCAN+SOC single point with density of states (10 atoms, 147 k-points, 1,176-point k-mesh for the density of states): 37 s on 16 vCPUs (AMD EPYC).", "Together these used 1.7 vCPU-hours."]}}